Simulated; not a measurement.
{"formula": "In3Te", "space_group": "Pmmn", "property": "optical response and colour of a metal", "method": {"name": "r²SCAN+rVV10", "program": "dft", "known_error": "In our tests on 21 metals, its reflectance near 633 nm missed the measured one by 4 percentage points in the median, but by 19 to 28 in copper, TiN and AuAl₂, and in an earlier test by 38 in VN."}, "notes": ["The spectrum is that of independent particles, without local fields or spin–orbit coupling. The free electrons' damping isn't calculated, but taken as 0.1 eV. The transitions between bands are smeared by 0.1 eV, and their lifetimes, which would smooth peaks and dips, are left out.", "A reflectance is a flat surface's at normal incidence, and the colour is that of its mirror reflection in daylight. They and ε are means over polarisations. The film is free-standing and has that mean ε, and the sunlight is AM1.5G. The sphere is far smaller than the wavelength, and a value for a range is a mean over photon energy. The dip is the lowest clear local minimum from 390 to 750 nm, and its place is only rough.", "The lowest plasmon is taken as the first energy at which ε₁ rises through zero with an ε₂ under 2, or under 5 if that zero is sharp. The strongest peak of energy loss can lie far higher. Over 8 eV ε₁ often grazes zero, so the plasmon can be many eV wide, and another zero could have counted. Its energy hasn't been tested against measurement."], "structure": {"origin_choice": 2, "cell": {"a": 5.442, "b": 6.397, "c": 6.477}, "sites": [["In", "2a", 0.25, 0.25, 0.1549], ["In", "4e", 0.25, 0.001, 0.6223], ["Te", "2b", 0.25, 0.75, 0.0941]], "relaxed_in": "r²SCAN+rVV10", "starting_structure": "a calculated one from the Alexandria database"}, "values": {"unscreened_plasma_energy_of_free_electrons_eV": 4.64, "least_unscreened_plasma_energy_over_polarisations_eV": 3.48, "polarisation_of_plasmon_and_onset": "along a", "lowest_plasmon_eV": 11.74, "interband_onset_eV": null, "reflectance_percent": {"450 nm": 72, "550 nm": 70, "633 nm": 69, "650 nm": 69}, "permittivity_at_633_nm": {"ε1": -13, "ε2": 33}, "dip_in_reflectance": {"wavelength_nm": 610, "reflectance_percent": 69}, "interband_ε2": {"0.5 eV": 67, "0.75 eV": 71, "1 eV": 60, "1.25 eV": 54, "1.5 eV": 53, "2 eV": 32, "3 eV": 15, "5 eV": 3.7}, "plasmonic_quality_−ε1/ε2_at_633_nm": 0.39, "colour_CIELAB": {"L*": 87, "a*": -1, "b*": -1, "C*": 2}, "sunlight_absorbed_by_an_opaque_piece_percent": 29, "daylight_through_a_10_nm_film_percent": 12, "width_of_hyperbolic_range_eV": 0.0, "absorption_of_a_small_sphere_in_water_um2_per_um3": {"400 to 700 nm": 8.9, "700 to 1350 nm": 2.6}, "mean_interband_ε2_from_800_to_2500_nm": 61}, "ground_state": {"method": "r²SCAN+rVV10", "program": "dft", "energy_above_hull_meV_per_atom": 137, "magnetic_order": "none"}, "notes_on_the_results": {"notes": ["The free electrons' plasma energy is 4.64 eV (5.8 along a, 4.4 along b and 3.5 along c). The plasmon is given for light polarised along a, where the crystal conducts best. With the transitions between bands, the lowest plasmon lies at 11.74 eV, where that polarisation's ε₁ rises through zero and ε₂, with the free electrons' part, is 0.34.", "Up to 8 eV, the mean ε₂ of the transitions between bands has a local peak of 70 at 0.7 eV. For light polarised along a, the ε₂ of the transitions between bands is already over 1 at 0.3 eV, the lowest energy that is looked at, so no onset is given. A clear window, in which it stays under 1 just above the plasmon, is looked for only where the plasmon lies under 5 eV.", "At 633 nm, depending on the polarisation, it reflects 74% along a, 68% along b and 66% along c, a contrast of 8 points.", "The absorption of a small sphere of it in water has no strong, clear peak between 0.5 and 5 eV, but rises to 98 μm² per μm³ by 5 eV. The sphere's plasmon needs ε₁ near −3.5 and a small ε₂.", "From 0.44 eV to 1.46 eV, ε₁ is negative for one polarisation and positive for another. But to count as hyperbolic it has to be larger in size than ε₂ in both, and no such range is 0.05 eV wide. Within that stretch it comes nearest at 0.88 eV, where ε is −30 + 72i along a, −1.1 + 92i along b and 20 + 49i along c."]}, "run_times": {"this_property": ["r²SCAN+rVV10 single point with independent-particle optics (8 atoms, 256 k-points, 119 bands, k·p interpolation between the k-points): 4.2 min on 4 vCPUs (Intel Xeon)."]}}